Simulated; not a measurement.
{"formula": "NaBiWMoO8", "space_group": "I-4", "property": "refractive index and optical absorption", "method": {"name": "r²SCAN with spin–orbit coupling, by independent particles, with the shift that would give HSE06's gap without the coupling, and without excitons, local fields or phonons", "program": "dft", "known_error": "In our tests it missed 15 measured gaps of compounds of Tl, Pb or Bi by 0.4 eV on average, mostly too low, and eight refractive indices were 4% too high."}, "notes": ["Each transition is smeared by 0.1 eV, which limits how well an onset is placed.", "The onsets share the error of HSE06's gap. In our tests on 35 oxides of early transition metals to which it gave over 4 eV, HSE06's gap was always wider than the measured one, mostly an edge of absorption, by 1.0 eV on average.", "The remaining notes are on the crystal's structure and ground state.", "With spin–orbit coupling a gap in r²SCAN is usually too narrow, so it needn't be nearer the real one than the gap without."], "values": {"refractive_index_at_long_wavelengths": 2.23, "electronic_permittivity": 4.98, "refractive_index_at_589_nm": 2.32, "refractive_index_at_589_nm_by_polarisation": {"across c": 2.34, "along c": 2.27}, "birefringence_at_long_wavelengths": 0.06, "birefringence_at_589_nm": 0.072, "abbe_number": 18, "onset_of_direct_absorption_at_1_per_μm_eV": 3.9, "onset_above_band_gap_eV": 0.36, "onset_of_direct_absorption_at_10_per_μm_eV": 4.0, "direct_absorption_at_589_nm_per_μm": 0, "efficiency_of_an_ideal_solar_cell_0.5_μm_thick_by_direct_absorption_percent": 0.1}, "structure": {"cell": {"a": 5.267, "c": 11.419}, "sites": [["Na", "2a", 0, 0, 0], ["Bi", "2c", 0, 0.5, 0.25], ["W", "2d", 0, 0.5, 0.75], ["Mo", "2b", 0, 0, 0.5], ["O", "8g", 0.1485, 0.237, 0.4128], ["O", "8g", 0.1554, 0.7417, 0.8336]], "relaxed_in": "r²SCAN", "starting_structure": "a calculated one from the Open Quantum Materials Database"}, "ground_state": {"method": "r²SCAN", "program": "dft", "energy_above_hull_meV_per_atom": 1, "magnetic_order": "none"}, "notes_on_the_results": {"notes": ["Every transition is moved up by 0.81 eV, which without the coupling would make the least direct gap 4.43 eV, as in HSE06. The coupling narrows r²SCAN's least direct gap by 0.53 eV, to 3.09 eV, which the shift makes 3.90 eV. It narrows r²SCAN's band gap by 0.48 eV, and the same change turns the 4.02 eV in HSE06 into 3.54 eV.", "Up to 11 eV, the mean ε₂, smoothed by 0.1 eV, has peaks of 3.6 at 4.3 eV, 5.2 at 5.2 eV, 6.1 at 6.4 eV and 6.0 at 8.7 eV.", "Without the coupling, by the same functional and shift, absorption would reach 1 per μm at 4.43 eV, which is 0.41 eV above its band gap of 4.02 eV; the index at 589 nm would be 2.28; the Abbe number would be 21.5; a film's efficiency would be 0.0%.", "The remaining notes are on the crystal's structure and ground state.", "Without spin–orbit coupling, a wide gap in r²SCAN of an oxide of Bi is typically within about 10% of the measured edge of absorption."]}, "run_times": {"this_property": ["r²SCAN single point (12 atoms, 75 k-points): 9 s on 4 vCPUs (Intel Xeon).", "HSE06 single point with band energies (12 atoms, 32 k-points, bands at 3 k-points): 20 s on 16 vCPUs (Intel Xeon).", "r²SCAN+SOC single point with band energies (12 atoms, 75 k-points, with a search for the band edges over many further k-points): 27 s on 16 vCPUs (Intel Xeon).", "r²SCAN+SOC single point with independent-particle optics (12 atoms, 5×5×5 k-mesh, 20×20×20 k-mesh for the optics, 192 bands): 30 min on 16 vCPUs (Intel Xeon).", "r²SCAN single point with independent-particle optics (12 atoms, 5×5×5 k-mesh, 20×20×20 k-mesh for the optics, 96 bands): 3.1 min on 16 vCPUs (Intel Xeon).", "r²SCAN single point with independent-particle optics (12 atoms, 128 k-points, 96 bands, k·p interpolation between the k-points): 69 s on 4 vCPUs (Intel Xeon).", "Together these used 9.1 vCPU-hours."]}}